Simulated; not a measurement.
{"formula": "Gd3BiO7", "space_group": "Cmcm", "property": "electronic permittivity and Born charges", "method": {"name": "HSE06 perturbation theory, with the ions held, on the structure from r²SCAN, in its magnetic order and averaged over that order's domains", "program": "dft", "known_error": "In our tests of HSE06 on 15 magnetic insulators, beside four in which it gave no value or didn't finish, the electronic permittivity was typically 6% from the measured one, and no crystal's mean error was much over 10%, except in two compounds of Eu, whose values were 20 and 51% too high."}, "notes": ["The indices and the reflectance, at normal incidence, hold well below the gap and above the vibrations, and the polarisability is by Clausius and Mossotti's relation. A single permittivity is a mean over directions, and the single index and the reflectance follow from the mean electronic permittivity. The principal indices are listed lowest first, and the birefringence is their spread.", "Tensors have x along a and y in the plane of a and b, and a Born tensor is that of the atom at its site's listed position, with a row for each direction of the field. An element's sites are numbered in the structure's order.", "The structure's stability wasn't tested in HSE06.", "The values leave out spin–orbit coupling.", "The remaining notes are on the crystal's structure and ground state.", "The gap in r²SCAN is typically 20 to 30% too narrow, by our tests.", "r²SCAN can choose the wrong magnetic order, or give one to a crystal that really has none."], "caution": "The crystal's structure or ground state is in some doubt; see the notes after the results.", "structure": {"cell": {"a": 7.6, "b": 10.774, "c": 7.704}, "sites": [["Gd", "4a", 0, 0, 0], ["Gd", "8g", 0.2342, 0.2648, 0.25], ["Bi", "4b", 0, 0.5, 0], ["O", "4c", 0, 0.1366, 0.25], ["O", "4c", 0, 0.4202, 0.25], ["O", "4c", 0, 0.8698, 0.25], ["O", "16h", 0.2052, 0.3744, 0.5298]], "relaxed_in": "r²SCAN", "starting_structure": "a guess, made by putting other elements into another crystal's structure, and relaxing or resizing it with learned potentials"}, "values": {"electronic_permittivity": 4.32, "refractive_index": 2.08, "principal_refractive_indices": [2.055, 2.086, 2.095], "birefringence": 0.04, "reflectance_below_the_gap": 0.123, "electronic_polarisability_Å3_per_formula_unit": 19.8, "electronic_permittivity_tensor": [[4.39, 0, 0], [0, 4.35, 0], [0, 0, 4.22]], "born_charges_e": [{"site": "Gd1", "mean": 3.99, "tensor": [[4.01, 0, 0], [0, 3.58, 0.08], [0, 0.02, 4.38]]}, {"site": "Gd2", "mean": 3.99, "tensor": [[3.81, -0.02, 0], [0.33, 4.35, 0], [0, 0, 3.82]]}, {"site": "Bi", "mean": 4.89, "tensor": [[4.9, 0, 0], [0, 4.72, -0.32], [0, -1.02, 5.04]]}, {"site": "O1", "mean": -2.73, "tensor": [[-2.93, 0, 0], [0, -2.79, 0], [0, 0, -2.49]]}, {"site": "O2", "mean": -2.36, "tensor": [[-1.75, 0, 0], [0, -2.14, 0], [0, 0, -3.19]]}, {"site": "O3", "mean": -2.65, "tensor": [[-2.93, 0, 0], [0, -2.47, 0], [0, 0, -2.57]]}, {"site": "O4", "mean": -2.28, "tensor": [[-2.23, 0.47, -0.09], [0.41, -2.4, 0.17], [-0.22, 0.27, -2.21]]}]}, "ground_state": {"method": "r²SCAN", "program": "dft", "energy_above_hull_meV_per_atom": 7, "magnetic_order": "antiferromagnetic", "kind_of_order_is_decided_in_this_method": false}, "notes_on_the_results": {"notes": ["The field's k-mesh was a little too coarse. So HSE06's response is corrected by half of the change that PBEsol shows from that mesh to a converged one, since HSE06's electronic permittivity changed by about that share in our tests. Uncorrected, the mean electronic permittivity is 4.26.", "The remaining notes are on the crystal's structure and ground state.", "The crystal lies 7 meV per atom above another structure of this formula, one built by analogy with a form of Gd₃TaO₇, in space group P-1.", "The magnetic order is undecided, since the lowest states are too close to rank with confidence."]}, "run_times": {"this_property": ["HSE06 single point (22 atoms, 16 k-points, spin-polarised): 1.8 min on 16 vCPUs (AMD EPYC).", "HSE06 DFPT permittivity and Born charges with their ground state (22 atoms, 16 k-points, spin-polarised): 27 min on 32 vCPUs (AMD EPYC).", "PBEsol single point (22 atoms, 36 k-points, spin-polarised): 34 s on 4 vCPUs (AMD EPYC).", "PBEsol single point (22 atoms, 128 k-points, spin-polarised): 29 s on 16 vCPUs (AMD EPYC).", "PBEsol single point with band energies, 2 runs (22 atoms, 128 k-points, spin-polarised): 32 s (bands at 10 k-points) and 85 s (bands at 74 k-points) on 16 vCPUs (AMD EPYC).", "PBEsol DFPT permittivity and Born charges with their ground state, 2 runs (22 atoms, spin-polarised): 2.3 min (16 k-points) and 5.3 min (48 k-points, 4×4×4 k-mesh for the field's response in a reduced basis) on 16 vCPUs (AMD EPYC).", "Together these used 17 vCPU-hours."]}}